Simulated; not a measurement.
{"material": "V₃Rh on ZnO(0001)", "family": "contacts to zinc oxide and gallium oxide", "design": {"semiconductor": "ZnO", "face": "(0001)", "contact": "V3Rh"}, "name": "V₃Rh on ZnO(0001)", "semiconductor": "ZnO", "semiconductor_face": "(0001)", "contact": "V3Rh", "contact_structure": "relaxed from COD 1538188", "contact_space_group": "Pm-3n", "spin": "none, so any magnetic order is left out", "terminating_element": null, "segregated_element": null, "method": "Periodic cells of alternating semiconductor and contact, each with two interfaces and its own orientation of the contact, which takes the strain. The learned potential PET-MAD chose each cell's endings and arrangement. Our DFT code then relaxed all but the semiconductor's middle in r²SCAN (PAW, 480 eV). A barrier joins r²SCAN's Fermi level to the bulk's HSE06 band edges through the electrostatic potential in that middle, with spin–orbit coupling in the valence edge. It is the named face's, and the interface energy is the mean of that face's and the opposite one's. The interface energy is against the bulk semiconductor and the strained contact, whose strain energy is the learned potential's, at the chemical potentials given, which are in the middle of any range that is left free, and against the pure element for any added atoms. That with no reservoir has each cell at the potentials that favour it least, of those that the two crystals allow. A relaxation has settled once its forces are under 0.12 eV/Å and the next step promises under 0.03 eV, or once they are under 0.35 eV/Å and two steps have gained under 0.03 eV.", "check_against_measurements": {"summary": "This method failed its comparison with measurements on such contacts. Against published electron barriers of 28 contacts on ZnO and β-Ga₂O₃, it was 0.57 eV off (root mean square), and 0.28 eV too low on average. The difference between two contacts was 0.75 eV off, which is worse than the 0.25 eV of predicting none, as it makes barriers vary with the metal far more than measured ones do. Compounds and interface energies are unchecked. That comparison came before the search was made to favour stoichiometric faces, and a rerun of most of its cases was still worse than predicting none. The calculated gaps of ZnO and β-Ga₂O₃ are only 2.50 and 4.19 eV, against a measured 3.35 (as quoted in Allen's thesis, University of Canterbury, 2008) and 4.88 (as quoted by Mock et al., Physical Review B 96, 245205, 2017), so hole barriers are probably too low. So these values are this method's, and aren't known to be a real contact's.", "properties": {}}, "notes": ["on this polar face the barrier is rough, as the potential's slope in the semiconductor's middle is followed in a straight line to the face", "every interface is clean and at 0 K; the search lets the outer 3 to 4 Å of each crystal mix, which for a reactive metal can take up most or all of the contact, as that may be only 11 Å thick", "the search is short and can miss the lowest arrangement, and the barriers have no image lowering or band bending", "the k-mesh is shifted to leave out the zone's centre, so states at a band's very edge aren't sampled; a negative barrier means that the Fermi level lies in the band, and its size is rough", "VASP supplied the band edges' small steps from the k-mesh to the true extrema, and the spin–orbit shift", "in choosing the cells, any more or less O than a stoichiometric face has was priced at whichever end of the semiconductor's range of chemical potentials favours it least", "the search could add or remove outer atoms, so the element that meets the contact needn't be the one that usually ends this face"], "caution": "Some of these results are doubtful; see the notes after them.", "electron_barrier_eV": -0.72, "hole_barrier_eV": 3.22, "hse06_band_gap_eV": 2.5, "interface_energy_J_per_m2": -0.85, "interface_energy_with_no_reservoir_J_per_m2": 1.47, "values_are": "means over the cells", "cells_without_a_result": 0, "barrier_standard_error_eV": 0.27, "barrier_standard_error_is": "from the 0.27 eV by which such a contact's cells usually scatter", "chemical_potentials_against_the_elements_eV": {"Zn": -1.64, "O": -1.64, "V": -0.24, "Rh": -0.73}, "cells": [{"contact_face": "(111)", "contact_strains_percent": [-3.5, -3.5], "area_angstrom2": 36.3, "formula": "O42Rh9V30Zn36", "electron_barrier_eV": -0.72, "hole_barrier_eV": 3.22, "interface_energy_J_per_m2": -0.85, "rough_electron_barrier_at_the_opposite_face_eV": 0.23, "depth_of_the_deepest_atom_whose_bonding_differs_from_the_bulks_angstrom": 5.4, "k_mesh": [6, 6, 1], "largest_force_eV_per_angstrom": 0.094, "relaxation_settled": true, "thickest_mixed_layer_angstrom": 2.2, "contact_atoms": 39, "contact_atoms_over_3.6_angstrom_from_the_semiconductors": 17, "structure_from_the_learned_potential": {"lattice_angstrom": [[6.478, 0.0, 0.0], [-3.239, 5.61, 0.0], [-0.061, -2.176, 39.208]], "species": ["Rh", "V", "V", "V", "Rh", "V", "V", "V", "O", "Rh", "O", "O", "O", "O", "Zn", "Zn", "Zn", "Zn", "O", "O", "O", "O", "Zn", "Zn", "Zn", "Zn", "O", "O", "O", "O", "Zn", "Zn", "Zn", "Zn", "O", "O", "O", "O", "Zn", "Zn", "Zn", "Zn", "O", "O", "O", "O", "Zn", "Zn", "Zn", "Zn", "O", "O", "O", "O", "Zn", "Zn", "Zn", "Zn", "O", "O", "O", "O", "Zn", "Zn", "Zn", "Zn", "Zn", "Zn", "O", "O", "O", "Zn", "Zn", "O", "Zn", "O", "O", "Zn", "Zn", "O", "Zn", "O", "O", "V", "O", "V", "O", "V", "O", "V", "V", "V", "O", "Rh", "V", "V", "V", "Rh", "V", "V", "V", "Rh", "V", "V", "V", "Rh", "V", "V", "V", "Rh", "V", "V", "V", "Rh", "V", "V", "V"], "cartesian_positions_angstrom": [[3.283, 3.642, -15.002], [0.878, 4.186, -14.451], [-1.581, 5.443, -14.433], [3.978, 1.299, -14.399], [0.068, 1.756, -13.784], [2.818, 5.171, -12.762], [-1.56, 3.317, -12.753], [2.018, 2.763, -12.654], [3.613, 1.844, -12.59], [-0.066, 5.268, -12.551], [3.124, 5.542, -10.907], [-1.536, 2.956, -10.796], [1.694, 2.757, -10.786], [3.235, 0.012, -10.44], [-0.0, 1.843, -10.272], [3.399, 1.901, -10.085], [1.574, 4.598, -10.054], [-1.686, 4.766, -10.059], [0.004, 1.856, -8.284], [1.627, 4.648, -8.121], [3.269, 1.896, -8.134], [-1.655, 4.692, -8.121], [3.236, 0.009, -7.521], [1.611, 2.765, -7.508], [-1.578, 2.812, -7.504], [6.452, 0.027, -7.482], [-0.007, 0.008, -5.534], [4.869, 2.808, -5.549], [-0.001, 5.613, -5.553], [1.616, 2.797, -5.552], [1.611, 4.669, -4.9], [3.245, 1.871, -4.901], [-1.619, 4.68, -4.899], [0.001, 1.873, -4.883], [1.619, 4.675, -2.929], [3.239, 1.87, -2.929], [-1.619, 4.675, -2.929], [0.0, 1.87, -2.929], [0.0, 0.0, -2.296], [4.858, 2.805, -2.296], [0.0, 5.61, -2.296], [1.619, 2.805, -2.296], [0.0, 0.0, -0.316], [4.858, 2.805, -0.316], [0.0, 5.61, -0.316], [1.619, 2.805, -0.316], [1.619, 4.675, 0.316], [3.239, 1.87, 0.316], [-1.619, 4.675, 0.316], [0.0, 1.87, 0.316], [1.619, 4.675, 2.296], [3.239, 1.87, 2.296], [-1.619, 4.675, 2.296], [0.0, 1.87, 2.296], [0.0, 0.0, 2.929], [4.858, 2.805, 2.929], [0.0, 5.61, 2.929], [1.619, 2.805, 2.929], [-0.01, 0.016, 4.917], [4.843, 2.823, 4.917], [-0.002, 5.576, 4.976], [1.622, 2.821, 4.906], [1.654, 4.682, 5.599], [3.229, 1.852, 5.292], [-1.666, 4.698, 5.589], [0.001, 1.873, 5.712], [5.007, 2.504, 7.721], [1.375, 2.444, 7.76], [1.65, 4.452, 7.604], [-1.67, 4.502, 7.605], [3.211, 1.714, 8.226], [0.004, 5.271, 8.239], [3.213, 5.351, 8.416], [-0.111, 1.704, 8.897], [3.329, 1.597, 10.228], [0.146, 5.194, 10.291], [6.467, -0.511, 10.464], [-0.156, 1.453, 10.832], [1.65, 4.162, 11.008], [1.679, 2.168, 11.146], [-1.514, 4.633, 11.127], [-1.77, 2.647, 11.277], [2.118, -0.066, 12.937], [2.108, 1.899, 13.028], [5.486, 0.893, 13.034], [4.277, 2.379, 13.095], [1.484, 3.808, 13.109], [3.956, -0.133, 13.572], [-2.26, 3.785, 14.3], [1.433, -0.088, 14.814], [2.386, 3.713, 14.856], [5.709, 1.025, 14.989], [0.046, 3.072, 15.227], [3.195, 1.431, 15.632], [-1.62, 3.371, 16.248], [0.738, 4.693, 16.269], [0.81, 1.901, 16.494], [3.178, 5.163, 17.036], [2.404, 0.022, 17.726], [4.805, 1.44, 17.743], [2.456, 2.853, 17.768], [-0.03, 3.318, 18.473], [1.584, 5.183, 19.148], [0.774, 0.964, 19.177], [4.031, 3.786, 19.154], [3.207, 1.437, 19.876], [-0.832, 1.904, 20.566], [1.586, 3.326, 20.563], [-0.844, 4.711, 20.575], [3.207, 5.182, 21.28], [1.617, 1.43, 22.023], [3.993, 2.83, 22.017], [4.018, 0.067, 22.034], [-0.037, 3.307, 22.658], [2.394, 3.784, 23.386], [-1.638, 5.196, 23.387], [5.623, 0.962, 23.401]]}, "structure_relaxed_in_r2scan": {"lattice_angstrom": [[6.478, 0.0, 0.0], [-3.239, 5.61, 0.0], [-0.017, -2.124, 39.224]], "species": ["Rh", "V", "V", "V", "Rh", "V", "V", "V", "O", "Rh", "O", "O", "O", "O", "Zn", "Zn", "Zn", "Zn", "O", "O", "O", "O", "Zn", "Zn", "Zn", "Zn", "O", "O", "O", "O", "Zn", "Zn", "Zn", "Zn", "O", "O", "O", "O", "Zn", "Zn", "Zn", "Zn", "O", "O", "O", "O", "Zn", "Zn", "Zn", "Zn", "O", "O", "O", "O", "Zn", "Zn", "Zn", "Zn", "O", "O", "O", "O", "Zn", "Zn", "Zn", "Zn", "Zn", "Zn", "O", "O", "O", "Zn", "Zn", "O", "Zn", "O", "O", "Zn", "Zn", "O", "Zn", "O", "O", "V", "O", "V", "O", "V", "O", "V", "V", "V", "O", "Rh", "V", "V", "V", "Rh", "V", "V", "V", "Rh", "V", "V", "V", "Rh", "V", "V", "V", "Rh", "V", "V", "V", "Rh", "V", "V", "V"], "cartesian_positions_angstrom": [[3.226, 3.581, -15.049], [0.838, 4.131, -14.482], [-1.6, 5.315, -14.369], [3.937, 1.247, -14.369], [0.043, 1.71, -13.792], [2.828, 5.189, -12.713], [-1.647, 3.32, -12.782], [1.969, 2.773, -12.681], [3.578, 1.85, -12.576], [0.07, 5.276, -12.519], [3.115, 5.552, -10.84], [-1.547, 2.983, -10.776], [1.707, 2.742, -10.746], [3.252, 0.013, -10.378], [-0.005, 1.874, -10.285], [3.402, 1.914, -10.081], [1.578, 4.571, -10.025], [-1.684, 4.79, -10.056], [0.003, 1.866, -8.259], [1.633, 4.646, -8.072], [3.278, 1.906, -8.105], [-1.653, 4.703, -8.091], [3.242, 0.016, -7.536], [1.616, 2.762, -7.508], [-1.571, 2.826, -7.509], [6.455, 0.038, -7.485], [-0.007, 0.013, -5.517], [4.872, 2.814, -5.534], [0.001, 5.617, -5.542], [1.617, 2.796, -5.533], [1.61, 4.672, -4.913], [3.249, 1.874, -4.912], [-1.618, 4.687, -4.911], [0.0, 1.877, -4.891], [1.619, 4.675, -2.929], [3.239, 1.87, -2.929], [-1.619, 4.675, -2.929], [0.0, 1.87, -2.929], [0.0, 0.0, -2.296], [4.858, 2.805, -2.296], [0.0, 5.61, -2.296], [1.619, 2.805, -2.296], [0.0, 0.0, -0.316], [4.858, 2.805, -0.316], [0.0, 5.61, -0.316], [1.619, 2.805, -0.316], [1.619, 4.675, 0.316], [3.239, 1.87, 0.316], [-1.619, 4.675, 0.316], [0.0, 1.87, 0.316], [1.619, 4.675, 2.296], [3.239, 1.87, 2.296], [-1.619, 4.675, 2.296], [0.0, 1.87, 2.296], [0.0, 0.0, 2.929], [4.858, 2.805, 2.929], [0.0, 5.61, 2.929], [1.619, 2.805, 2.929], [-0.008, 0.026, 4.918], [4.843, 2.827, 4.912], [0.002, 5.581, 4.966], [1.634, 2.829, 4.89], [1.654, 4.68, 5.614], [3.232, 1.853, 5.322], [-1.66, 4.7, 5.605], [0.009, 1.883, 5.68], [4.968, 2.52, 7.763], [1.399, 2.44, 7.791], [1.65, 4.444, 7.608], [-1.662, 4.504, 7.608], [3.214, 1.707, 8.278], [0.012, 5.277, 8.275], [3.215, 5.322, 8.447], [-0.123, 1.673, 8.836], [3.349, 1.596, 10.307], [0.163, 5.178, 10.302], [6.456, -0.526, 10.464], [-0.182, 1.452, 10.814], [1.655, 4.101, 11.003], [1.645, 2.123, 11.113], [-1.511, 4.637, 11.139], [-1.732, 2.67, 11.266], [2.118, -0.067, 12.954], [2.086, 1.883, 13.059], [5.444, 0.936, 13.038], [4.246, 2.399, 13.125], [1.501, 3.789, 13.075], [3.977, -0.143, 13.53], [-2.33, 3.814, 14.303], [1.432, -0.091, 14.814], [2.326, 3.723, 14.873], [5.705, 1.031, 14.99], [0.048, 3.09, 15.229], [3.209, 1.379, 15.612], [-1.622, 3.357, 16.228], [0.752, 4.68, 16.293], [0.833, 1.912, 16.468], [3.2, 5.168, 17.051], [2.413, 0.016, 17.729], [4.819, 1.441, 17.723], [2.472, 2.845, 17.772], [-0.029, 3.309, 18.486], [1.595, 5.178, 19.159], [0.774, 0.958, 19.172], [4.05, 3.78, 19.178], [3.219, 1.439, 19.877], [-0.834, 1.898, 20.584], [1.596, 3.31, 20.585], [-0.855, 4.721, 20.592], [3.212, 5.176, 21.308], [1.596, 1.45, 22.013], [4.015, 2.83, 22.025], [4.011, 0.03, 22.032], [-0.031, 3.318, 22.679], [2.406, 3.775, 23.426], [-1.64, 5.157, 23.451], [5.605, 0.963, 23.376]]}}], "notes_on_the_results": {"notes": ["in cell 1 the two interfaces together hold much more O than the semiconductor's formula gives, as the search could add and remove atoms; a real contact with less O to draw on could have another barrier", "at electron barriers under 0.37 eV the Fermi level is inside r²SCAN's own conduction band, whose electrons may hold the barrier up", "in its cell the two crystals have mixed, so the interface isn't abrupt: the barrier there is that of the mixed layer found, and not of the contact's own crystal and face, and the interface energy includes the heat of that reaction, as far as this thin cell and short search let it go", "the search could add or remove atoms at the chemical potentials given, as if from a reservoir, and the interface energy includes what that gained; had the two crystals been their only source, with pure elements left over, the same cells would give 1.47 J/m², or less if those elements reacted in turn"]}, "run_times": ["structure search with the learned potential PET-MAD (117 atoms): 555 s on 16 vCPUs (AMD EPYC).", "r²SCAN relaxation in our DFT code (117 atoms): 196 s on 16 vCPUs (AMD EPYC).", "r²SCAN single point in our DFT code (117 atoms): 689 s on 16 vCPUs (AMD EPYC)."]}